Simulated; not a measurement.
{"formula": "ThCd2Pb", "space_group": "P4/mmm", "property": "relaxed structure and formation energy", "method": {"name": "r²SCAN", "program": "our DFT code", "known_error": "On alloys and other crystals with few anions or none in our tests, it missed measured formation enthalpies by 0.05 eV per atom and volumes by 1.5% on average. Its competing phases and elements may have used any of our builds. Put on one zero, their energies agreed within 0.13 meV per atom in nine of ten, but about one magnetic run in fifty ended in another state."}, "notes": ["A learned potential took the relaxation's first steps, and DFT finished it. No distortion of lower symmetry was looked for, except any that an order of spins or orbitals brings, so the crystal may be unstable against one.", "The values with spin–orbit coupling rest on a further run, with no atom moved. All the others leave it out. In our tests on ThN and ThTe, the coupling raised the formation energy by 0.01 eV per atom in our DFT code, but by 0.06 and 0.03 in VASP.", "The hull is built from a list of measured and predicted phases of these elements, in the same method. Most of those were relaxed by a learned potential and then loosely by DFT, which in a few left the potential's cell as it was.", "In our tests the cohesive energies of Th to Cm missed by up to 1 eV per atom.", "Without spin–orbit coupling, which lowers free atoms of Tl, Pb, Bi and Po, the cohesive energy is too high.", "The states at the Fermi level are averaged over about 0.1 eV.", "The formation energy is relative to fcc Th, hcp Cd and fcc Pb.", "Our list of phases has no other structure of this formula, so none was compared.", "Thorium has no stable isotope, so this crystal is radioactive."], "values": {"formation_energy_eV_per_atom": -0.268, "energy_above_hull_meV_per_atom": 15, "cohesive_energy_eV_per_atom": 2.99, "band_gap_eV": 0.0, "states_at_fermi_level_per_eV_per_atom": 0.47, "unenhanced_sommerfeld_coefficient_mJ_per_K2_per_mol_of_atoms": 1.12, "density_g_per_cm3": 10.34, "volume_Å3_per_atom": 26.67, "magnetic_order": "none", "formation_energy_with_spin_orbit_eV_per_atom": -0.281, "band_gap_with_spin_orbit_eV": 0.0, "states_at_fermi_level_with_spin_orbit_per_eV_per_atom": 0.44, "dimensions_of_bonding": 3, "is_polar": false, "nearest_neighbours_Å": {"Cd–Cd": 3.27, "Th–Pb": 3.27}, "neighbours": {"Th": "4 Pb at 3.27 Å and 8 Cd at 3.40 Å [cuboctahedron]", "Cd": "4 Cd at 3.27 Å, 4 Th at 3.40 Å and 4 Pb at 3.40 Å [cuboctahedron]", "Pb": "4 Th at 3.27 Å and 8 Cd at 3.40 Å [cuboctahedron]"}, "lowest_mixture_of_other_formulas": [{"formula": "Th6Cd23Pb", "space_group": "Fm-3m", "share_of_atoms": 0.652, "formation_energy_eV_per_atom": -0.204, "structure_is_by_analogy": true}, {"formula": "ThPb2", "space_group": "Cmmm", "share_of_atoms": 0.326, "formation_energy_eV_per_atom": -0.429, "structure_is_by_analogy": true}, {"formula": "ThPb", "space_group": "Fm-3m", "share_of_atoms": 0.022, "formation_energy_eV_per_atom": -0.485, "structure_is_by_analogy": true}], "energy_above_that_mixture_meV_per_atom": 15}, "structure": {"cell": {"a": 4.631, "c": 4.973}, "sites": [["Th", "1a", 0, 0, 0], ["Cd", "2e", 0, 0.5, 0.5], ["Pb", "1c", 0.5, 0.5, 0]], "relaxed_in": "r²SCAN", "before_relaxation": {"source": "a calculated one from the Open Quantum Materials Database", "space_group": "P4/mmm", "cell": {"a": 4.642, "c": 4.979}, "sites": [["Th", "1a", 0, 0, 0], ["Cd", "2e", 0, 0.5, 0.5], ["Pb", "1c", 0.5, 0.5, 0]]}}, "notes_on_the_results": {"notes": ["The relaxed crystal is itself among the listed phases, one from OQMD.", "No lower state came from starting with parallel or opposed spins."]}, "run_times": {"relaxation_and_ground_state": ["The learned potential PET-MAD, first guess at the structure, which DFT may not use (4 atoms): 10 s on 4 vCPUs (Intel Xeon).", "Our DFT code, r²SCAN single point, 9 runs: from 3 s (4 atoms, 288 k-points, light settings) to 8 s (8 atoms, 144 k-points, spin-polarised, light settings) on 4 vCPUs (AMD EPYC), summing to 46 s.", "Our DFT code, r²SCAN relaxation (4 atoms, 360 k-points, 5 steps): 8 s on 4 vCPUs (AMD EPYC).", "Our DFT code, r²SCAN relaxation (4 atoms, 2,016 k-points, 5 steps): 23 s on 16 vCPUs (Intel Xeon).", "Our DFT code, r²SCAN single point with band energies (4 atoms, 392 k-points, bands at 193 k-points): 6 s on 4 vCPUs (AMD EPYC).", "Our DFT code, r²SCAN single point with density of states (4 atoms, 1,372 k-points): 10 s on 4 vCPUs (AMD EPYC).", "Our DFT code, r²SCAN+SOC single point with density of states (4 atoms, 1,372 k-points): 24 s on 16 vCPUs (Intel Xeon).", "Together these used 18 vCPU-minutes."]}}